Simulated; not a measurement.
{"formula": "Gd2Ge2O7", "space_group": "C2/m", "property": "relaxed structure and formation energy", "method": {"name": "r²SCAN", "program": "dft", "known_error": "On oxides and halides in our tests, it missed measured formation enthalpies by 0.07 eV per atom and volumes by 1% on average. Its competing phases and elements may have used any of our builds. Put on one zero, their energies agreed within 0.13 meV per atom in nine of ten, but about one magnetic run in fifty ended in another state."}, "notes": ["A learned potential took the relaxation's first steps, and DFT finished it. No distortion of lower symmetry was looked for, except any that an order of spins or orbitals brings, so the crystal may be unstable against one.", "The hull is built from a list of measured and predicted phases of these elements, in the same method. Most of those were relaxed by a learned potential and then loosely by DFT, which in a few left the potential's cell as it was.", "A label such as O1 counts that element's sites, in the structure's order.", "The formation energy is relative to ferromagnetic hcp Gd, diamond Ge and O₂ molecules.", "The gap in r²SCAN is typically 20 to 30% too narrow, by our tests.", "r²SCAN can choose the wrong magnetic order, or give one to a crystal that really has none."], "values": {"formation_energy_eV_per_atom": -2.764, "energy_above_hull_meV_per_atom": 18, "cohesive_energy_eV_per_atom": 6.01, "band_gap_eV": 4.57, "gap_is_direct": true, "least_direct_gap_eV": 4.57, "density_g_per_cm3": 5.94, "volume_Å3_per_atom": 14.54, "magnetic_order": "antiferromagnetic", "kind_of_order_is_decided_in_this_method": true, "net_moment_μB_per_formula_unit": 0.0, "dimensions_of_bonding": 3, "is_polar": false, "nearest_neighbours_Å": {"Ge–O": 1.74, "Gd–O": 2.28}, "neighbours": {"Gd": "6 O (2 at 2.28, 2 at 2.30 and 2 at 2.35 Å)", "Ge": "4 O (1 at 1.74, 2 at 1.75 and 1 at 1.76 Å) [GeO₄ tetrahedron, angles 106 to 113°]", "O1": "2 Ge at 1.76 Å (180° apart)", "O2": "1 Ge at 1.74 Å and 2 Gd at 2.30 Å", "O3": "1 Ge at 1.75 Å and 2 Gd at 2.28 and 2.35 Å"}, "shortest_distances_of_other_pairs_Å": {"Ge–Ge": 3.51, "Gd–Ge": 3.59, "Gd–Gd": 3.62}, "lowest_mixture_of_other_formulas": [{"formula": "Gd2Ge3O9", "space_group": "P-1", "share_of_atoms": 0.636, "formation_energy_eV_per_atom": -2.549, "structure_is_by_analogy": true}, {"formula": "Gd2GeO5", "space_group": "P2_1/c", "share_of_atoms": 0.364, "formation_energy_eV_per_atom": -3.094, "structure_is_from": "the Materials Project"}], "energy_above_that_mixture_meV_per_atom": -17}, "measured": ["Measured on Gd2Ge2O7 (phase not stated): density 6.7 g/cm³.", "Measured on Gd2Ge2O7 (P1): volume 13.02 Å³/atom (diffraction)."], "structure": {"cell": {"a": 7.114, "b": 9.245, "c": 4.968, "beta": 101.85}, "sites": [["Gd", "4g", 0, 0.3043, 0], ["Ge", "4i", 0.2268, 0, 0.4124], ["O", "2c", 0, 0, 0.5], ["O", "4i", 0.3937, 0, 0.7232], ["O", "8j", 0.2405, 0.1559, 0.2171]], "relaxed_in": "r²SCAN", "before_relaxation": {"source": "a calculated one from the Alexandria database", "space_group": "C2/m", "cell": {"a": 7.153, "b": 9.353, "c": 5.025, "beta": 102.09}, "sites": [["Gd", "4g", 0, 0.3057, 0], ["Ge", "4i", 0.2263, 0, 0.4098], ["O", "2c", 0, 0, 0.5], ["O", "4i", 0.3946, 0, 0.7222], ["O", "8j", 0.2393, 0.156, 0.2144]]}}, "notes_on_the_results": {"notes": ["Through its 6 O, Gd shares edges with 3 Gd, and corners with 6 Ge. Through its 4 O, Ge shares corners with 6 Gd and 1 Ge (Ge–O–Ge 180°).", "The crystal lies 18 meV per atom above another structure of this formula, one from OQMD in space group P4_12_12. That structure has a formation energy of −2.782 eV per atom and 13.5 Å³ per atom, and is listed with 44 atoms in its primitive cell. On its own mesh of k-points, that structure's gap is 4.5 eV in r²SCAN (a full calculation may find another magnetic order, and a gap that differs by about 1 eV).", "Another structure of this formula, a measured one (COD 1528084) in space group P1, lies 11 meV per atom below the crystal.", "The band gap is direct, at Γ."]}, "run_times": {"relaxation_and_ground_state": ["The learned potential PET-OMat, first guess at the structure, which DFT may not use (11 atoms): 13 s on 4 vCPUs (Intel Xeon).", "r²SCAN single point, 11 runs (spin-polarised): from 8 s (11 atoms, 72 k-points, light settings) to 15 s (11 atoms, 60 k-points, light settings) on 4 vCPUs (AMD EPYC), summing to 2.1 min.", "r²SCAN single point, 8 runs (spin-polarised): from 7 s (22 atoms, 40 k-points, light settings) to 18 s (11 atoms, 256 k-points) on 16 vCPUs, summing to 79 s.", "r²SCAN relaxation (11 atoms, 60 k-points, spin-polarised, 5 steps): 8 s on 16 vCPUs (AMD EPYC).", "r²SCAN single point with band energies, 2 runs (11 atoms, 256 k-points, spin-polarised): 14 s (bands at 5 k-points) and 24 s (bands at 129 k-points) on 16 vCPUs (AMD EPYC).", "Together these used 43 vCPU-minutes."]}}